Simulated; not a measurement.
{"formula": "FeZn2", "space_group": "Cmcm", "property": "magnetocrystalline anisotropy and orbital moments", "method": {"name": "r²SCAN with spin–orbit coupling, in the projected form, by second variation, summed by tetrahedra", "program": "dft", "known_error": "On 20 ferromagnetic metals in our tests, given their measured structures and orders, it had the measured easy direction for 16 and the anisotropy constant within a factor of two for 10, but another order can reverse its sign. r²SCAN has no unique form for spins that can tilt. On 60 random magnets with small cells, in the DFT code but with smearing, older PAW data and coarser k-meshes, the spin–orbit part in its multicollinear form, which we trust less, differed from the projected form's by a median of 21%, and had the other sign for 6. In the projected form, second variation came within 10% of self-consistent runs for 56 of the 58 of those that had both."}, "notes": ["The anisotropy is for 0 K, and includes the dipolar energy. We haven't tested the orbital moments against measurements.", "An element's sites are numbered as they come in the structure.", "The remaining notes are on the crystal's structure and ground state.", "r²SCAN puts the magnetic metals Cr, Fe and Co too low in energy beside many of their compounds, so one that has been made can seem unstable, most of all where that element is among its competing phases.", "r²SCAN can give a metal moments that are too large, or that the real one lacks, and can choose the wrong order."], "caution": "Some of these results are doubtful; see the notes after them.", "values": {"anisotropy_constant_MJ_per_m3": 0.021, "anisotropy_energy_meV_per_magnetic_atom": 0.0051, "easy_axis": "b", "hard_axis": "c", "direction_is_clear_of_the_k_point_error": false, "spin_magnetisation_T": 0.76, "orbital_moments_μB": {"spins along b": {"Fe": 0.053}, "spins along a": {"Fe": 0.057}}}, "structure": {"cell": {"a": 2.619, "b": 14.136, "c": 4.231}, "sites": [["Fe", "4c", 0, 0.0482, 0.25], ["Zn", "4c", 0, 0.3909, 0.25], ["Zn", "4c", 0, 0.7151, 0.25]], "relaxed_in": "r²SCAN", "starting_structure": "a calculated one from the Open Quantum Materials Database"}, "ground_state": {"method": "r²SCAN", "program": "dft", "energy_above_hull_meV_per_atom": 8, "magnetic_order": "ferromagnetic"}, "notes_on_the_results": {"notes": ["Spin–orbit coupling is added to the collinear state by second variation. In r²SCAN the spin moments within atomic spheres are Fe 2.73, Zn1 −0.06 μB.", "The easiest direction comes out as b. Spins along a cost 0.0051 meV per magnetic atom more, and along c, the hardest, 0.0386. The barrier between the first two is K = 0.0210 MJ/m³, to within about 0.0142 from the k-points and how they are summed. K is too near its error, so which direction is easier isn't settled.", "In meV per magnetic atom, the energy along a less that along b is made of +0.074 from spin–orbit coupling in second variation with smearing, +0.001 from removing the smearing and −0.070 from the dipolar fields between the atoms (without a sample's shape). Half the change in each element's spin–orbit energy is Fe +0.057, Zn +0.016. That splits what two elements cause together equally between them, and would add up to the first part if second order were exact.", "Orbital moments are means over a site's atoms, projected on orthogonalised (Löwdin) atomic orbitals, in second variation, and positive where parallel to the atom's spin.", "The anisotropy field 2|K|/M would be 0.070 T and the hardness 0.21, but no field, magnetic hardness or energy product is given as a value, since K's sign isn't settled.", "The dipolar part is summed over the spin density of the run without spin–orbit coupling. It leaves out each atom's field on itself, taking an atom to be all the points that lie nearest to it. With touching spheres as the atoms, it would be −0.068 meV per magnetic atom, in place of −0.070.", "In its projected form, r²SCAN sees the spin density only along the direction that is being tested, so a tilt of the spins away from that direction has no exchange field.", "The finest k-mesh has 5,400 points. The directions' energies are summed on it by tetrahedra, which have no smearing but converge more slowly with the k-mesh. The density, the spin and orbital moments and the elements' shares have a Gaussian smearing of 0.1 eV. The PAW data and the cutoff, of 561 eV, are the defaults of the DFT code."]}, "run_times": {"this_property": ["r²SCAN single point (6 atoms, 675 k-points, spin-polarised): 14 s on 4 vCPUs (Intel Xeon).", "NumPy and SciPy, dipolar sum over the spin density: 2 s on 4 vCPUs (Intel Xeon).", "r²SCAN single point with force-theorem magnetic anisotropy, continued from the converged state (6 atoms, 675 k-points, 5,400-point k-mesh for the non-self-consistent bands, spin-polarised): 2.6 min on 4 vCPUs (Intel Xeon).", "Together these used 11 vCPU-minutes."]}}